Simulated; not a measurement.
{"formula": "Sc5TiIn2", "space_group": "Amm2", "property": "Bader charges", "method": {"name": "r²SCAN, with Bader's analysis of the density", "program": "our DFT code", "known_error": "In our tests on over 100 crystals, our DFT code's and VASP's mean charges of an element differed by 0.01 e in the median, and by about 0.3 e at most, in perchlorates, where our DFT code's match a calculation with all the electrons."}, "notes": ["Sites are numbered by element in the order of the structure's list, and are given only where an element's atoms differ by 0.05 e or more.", "A Bader charge is not an oxidation state: in a salt it's usually smaller, and in an alloy it also counts how the atoms share the space.", "Our own script averages the atoms' charges, and gives any maximum of the density on a bond between two like atoms of a non-metal or metalloid to those atoms.", "Electrons between the atoms, as in an electride, count as an atom's unless the density has a maximum there.", "The remaining notes are on the crystal's structure and ground state.", "r²SCAN can give a metal moments that are too large, or that the real one lacks, and can choose the wrong order."], "values": {"mean_charges_e": {"Sc": 1.05, "Ti": -0.58, "In": -2.34}, "charges_of_unlike_sites_e": {"Sc1": 0.84, "Sc2": 1.09, "Sc3": 1.12, "In1": -2.38, "In2": -2.3}, "mean_basin_volumes_Å3": {"Sc": 15.3, "Ti": 26.2, "In": 38.0}}, "structure": {"cell": {"a": 5.129, "b": 6.414, "c": 10.872}, "sites": [["Sc", "2a", 0, 0, 0], ["Sc", "4d", 0, 0.2507, 0.2546], ["Sc", "4e", 0.5, 0.2444, 0.5777], ["Ti", "2b", 0.5, 0, 0.3263], ["In", "2a", 0, 0, 0.5001], ["In", "2b", 0.5, 0, 0.8315]], "relaxed_in": "r²SCAN", "starting_structure": "a calculated one from the Open Quantum Materials Database"}, "ground_state": {"method": "r²SCAN", "program": "our DFT code", "energy_above_hull_meV_per_atom": 17, "magnetic_order": "ferromagnetic"}, "run_times": {"this_property": ["Our DFT code, r²SCAN single point with Bader charges (8 atoms, 504 k-points, spin-polarised): 44 s on 16 vCPUs (AMD EPYC)."]}}